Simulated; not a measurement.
{"formula": "Zn2Ge2AsP3", "space_group": "C2", "property": "spontaneous polarisation and its reversal", "method": {"name": "r²SCAN, with a search for a non-polar structure from which the Berry phase could be followed, at 0 K", "program": "The DFT code, with our own scripts for that search", "known_error": "The error of these figures isn't known, since our tests against measurement counted no such run."}, "notes": ["Of four far references that were found, DFT was given only the one that a learned potential, PET-OMat, chose after relaxing each itself. No value here is the potential's.", "References were sought only in the crystal's primitive cell. An antipolar order that needs a larger cell wasn't tried, and could lie far lower, even below the crystal.", "The search can miss a real ferroelectric, as in our tests it did NaNO₂, which reverses by turning its groups.", "The remaining notes are on the crystal's structure and ground state.", "The gap in r²SCAN is typically 20 to 30% too narrow, by our tests."], "caution": "Some of these results are doubtful; see the notes after them.", "structure": {"cell": {"a": 12.142, "b": 5.493, "c": 5.511, "beta": 116.76}, "sites": [["Zn", "4c", 0.1291, 0, 0.8699], ["Ge", "4c", 0.1263, 0.5134, 0.381], ["As", "2a", 0, 0.2564, 0], ["P", "2b", 0, 0.7553, 0.5], ["P", "4c", 0.2501, 0.2594, 0.7441]], "relaxed_in": "r²SCAN", "starting_structure": "a calculated one from the Open Quantum Materials Database"}, "values": {"spontaneous_polarisation_μC_per_cm2": null, "switching_barrier_upper_bound_meV_per_atom": null, "polar_well_depth_upper_bound_meV_per_atom": null, "ideal_switching_field_upper_bound_MV_per_cm": null}, "ground_state": {"method": "r²SCAN", "program": "dft", "energy_above_hull_meV_per_atom": 4, "magnetic_order": "none"}, "notes_on_the_results": {"notes": ["This run failed a check, so its figures are only in these notes, as calculated, and aren't given as values. The non-polar structure that was found is so distant that, without a firm path to it, it says little of the polar well.", "No polarisation or barrier is given. The reference is a non-polar structure halfway to the reversed crystal, but it has no gap, or one under 0.15 eV, in r²SCAN (whose gaps are usually too narrow). Each atom is taken straight to a nearby place of its kind in the reversed copy, so routes on which a group turns far, and most on which layers slide, aren't tried.", "Relaxed with its symmetry held, the reference has space group Immm, and came out 692 meV per atom above the crystal.", "With its own axes and origin, it has a = 4.149 Å, b = 5.264 Å and c = 13.17 Å, with Zn at 4i (0, 0, 0.1129), Ge at 4i (0, 0, 0.3594), As at 2b (0, 0.5, 0.5), P at 2d (0.5, 0, 0.5) and P at 4j (0.5, 0, 0.2034).", "The reference lies so high that it says little of how firmly the crystal is polar, and no depth is given for the polar well.", "The search found only far references, which take a large shear, or a shift of over 1.2 Å for some atom or 0.56 Å as a root mean square. A real crystal may well not switch by so long a route."]}, "run_times": {"this_property": ["The learned potential PET-OMat, screening of polarisation-switching paths (8 atoms, 4 paths): 15 s on 4 vCPUs (AMD EPYC).", "r²SCAN relaxation (8 atoms, 64 k-points, 19 steps): 46 s on 4 vCPUs (Intel Xeon).", "r²SCAN relaxation, 2 runs (8 atoms): 8 s (240 k-points, 8 steps) and 10 s (576 k-points, 7 steps) on 16 vCPUs (AMD EPYC).", "Together these used 8.9 vCPU-minutes."]}}